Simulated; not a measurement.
{"formula": "C10H12INO6S", "space_group": "P1", "property": "band gap", "method": {"name": "HSE06, without phonons or spin–orbit coupling, but for the values that name the coupling", "program": "dft", "known_error": "In our tests on crystals of molecules or rare-gas atoms, HSE06's gap was 2 to 4.6 eV narrower than our G₀W₀'s and 3.8 narrower than one measured band gap, though 0.3 above one edge of absorption."}, "notes": ["HSE06's band edges were sought on its k-mesh, at points where the ground state's bands lie at or near their edges, and where its own levels pointed to a narrower gap. So a place that symmetry doesn't fix is usually taken from those bands, and is only rough.", "The change that spin–orbit coupling makes to the gap is from HSE06 made self-consistent with it.", "Coordinates of k are in the reciprocal axes of the conventional cell."], "values": {"band_gap_eV": 4.8, "gap_type": "indirect, but nearly direct", "valence_top_at": "zone-boundary point k = (0.5, −0.5, 0)", "conduction_bottom_at": "near k = (−0.38, 0.29, 0.27)", "least_direct_gap_eV": 4.81, "least_direct_gap_at": "near k = (−0.45, 0.41, 0.07)", "band_gap_with_spin_orbit_eV": 4.77, "least_direct_gap_with_spin_orbit_eV": 4.79}, "structure": {"cell": {"a": 7.275, "b": 7.991, "c": 11.037, "alpha": 100.48, "beta": 96.08, "gamma": 99.83}, "sites": [["C", "1a", 0, 0, 0], ["C", "1a", 0.0068, 0.0357, 0.1287], ["C", "1a", 0.094, 0.5329, 0.6276], ["C", "1a", 0.1209, 0.6536, 0.5354], ["C", "1a", 0.2167, 0.9478, 0.5198], ["C", "1a", 0.273, 0.4627, 0.6528], ["C", "1a", 0.3766, 0.049, 0.8692], ["C", "1a", 0.4076, 0.9326, 0.9614], ["C", "1a", 0.4444, 0.6489, 0.9767], ["C", "1a", 0.567, 0.1197, 0.8334], ["C", "1a", 0.5901, 0.6799, 0.322], ["C", "1a", 0.6164, 0.5461, 0.382], ["C", "1a", 0.6313, 0.8503, 0.3888], ["C", "1a", 0.6794, 0.58, 0.5092], ["C", "1a", 0.6962, 0.886, 0.5155], ["C", "1a", 0.7181, 0.751, 0.5756], ["C", "1a", 0.9335, 0.6934, 1.0007], ["C", "1a", 0.9462, 0.731, 0.1297], ["C", "1a", 0.9611, 0.8275, 0.9364], ["C", "1a", 0.9806, 0.9025, 0.1938], ["H", "1a", 0.0649, 0.6069, 0.7144], ["H", "1a", 0.0842, 0.9924, 0.5048], ["H", "1a", 0.2545, 0.3811, 0.7216], ["H", "1a", 0.3008, 0.3852, 0.5672], ["H", "1a", 0.3251, 0.0531, 0.5741], ["H", "1a", 0.284, 0.9707, 0.7871], ["H", "1a", 0.2601, 0.8962, 0.4317], ["H", "1a", 0.3519, 0.2638, 1.0068], ["H", "1a", 0.3222, 0.6117, 0.0222], ["H", "1a", 0.3917, 0.5695, 0.6892], ["H", "1a", 0.4704, 0.538, 0.9126], ["H", "1a", 0.548, 0.1975, 0.7633], ["H", "1a", 0.5355, 0.6508, 0.2238], ["H", "1a", 0.5683, 0.7058, 0.0453], ["H", "1a", 0.6341, 0.0135, 0.7959], ["H", "1a", 0.6137, 0.9549, 0.3414], ["H", "1a", 0.659, 0.2018, 0.9147], ["H", "1a", 0.728, 0.0183, 0.5678], ["H", "1a", 0.7639, 0.7775, 0.6749], ["H", "1a", 0.9014, 0.5601, 0.9503], ["H", "1a", 0.9398, 0.3161, 0.4929], ["H", "1a", 0.923, 0.6267, 0.1801], ["H", "1a", 0.9529, 0.8004, 0.8361], ["H", "1a", 0.9845, 0.9325, 0.2939], ["O", "1a", 0.0221, 0.3209, 0.9798], ["O", "1a", 0.0856, 0.6072, 0.4228], ["O", "1a", 0.1911, 0.8158, 0.5942], ["O", "1a", 0.2338, 0.2446, 0.3618], ["O", "1a", 0.3546, 0.3596, 0.164], ["O", "1a", 0.4064, 0.7724, 0.9012], ["O", "1a", 0.4374, -0.021, 0.0742], ["O", "1a", 0.6009, 0.258, 0.5275], ["O", "1a", 0.7165, 0.4868, 0.7211], ["O", "1a", 0.714, 0.352, 0.1478], ["O", "1a", 0.8614, 0.2167, 0.3374], ["O", "1a", 0.9823, 0.0909, 0.7859], ["N", "1a", 0.2904, 0.1932, 0.9198], ["N", "1a", 0.9363, 0.3886, 0.5802], ["S", "1a", 0.0627, 0.1619, 0.9132], ["S", "1a", 0.7237, 0.4176, 0.5924], ["I", "1a", 0.0537, 0.2854, 0.2503], ["I", "1a", 0.5515, 0.2988, 0.2545]], "relaxed_in": "r²SCAN+rVV10", "starting_structure": "a measured one from the Crystallography Open Database"}, "ground_state": {"method": "r²SCAN+rVV10", "program": "dft", "energy_above_hull_meV_per_atom": 380, "band_gap_eV": 3.8, "band_gap_with_spin_orbit_eV": 3.78, "magnetic_order": "none"}, "notes_on_the_results": {"notes": ["At their nearest, the two edges' k-points lie 0.23 Å⁻¹ apart.", "The remaining notes are on the crystal's structure and ground state.", "Its volume ends 7% smaller than in the measured structure from which it began. The calculation leaves out thermal and zero-point expansion."]}, "run_times": {"this_property": ["HSE06 single point with band energies (62 atoms, 12 k-points, bands at 8 k-points): 52 s on 32 vCPUs (Intel Xeon).", "HSE06 single point with band energies (62 atoms, 8 k-points, bands at 2 k-points): 1.9 min on 16 vCPUs (Intel Xeon).", "HSE06+SOC single point with band energies (62 atoms, 8 k-points, bands at 2 k-points): 5.7 min on 32 vCPUs (Intel Xeon).", "Together these used 4.0 vCPU-hours."]}}